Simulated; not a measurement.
{"material": "amorphous Si₃₈Ba₃₅B₂₇ oxide", "nominal_atomic_percent": {"B": 10.74, "Ba": 13.92, "O": 60.24, "Si": 15.11}, "how_its_cells_were_made": "The learned potential PET-MAD-S 1.6 cooled 6 melts of about 99 atoms (starting temperature 4100 to 4500 K) at 110 to 120 K/ps, with its pressure corrected to DFT's, to 45% of their starting temperature, and then to 300 K in a few ps. VASP, in r²SCAN+rVV10 without spin, then relaxed each glass's atoms and volume at 0 K. Springs kept the hot anions from pairing. So fast a quench leaves more disorder than a real glass has, and the composition may really crystallise or unmix.", "caution": "Some of these results are doubtful; see the notes after them.", "cells": 6, "density": {"method": "The volume that VASP's r²SCAN+rVV10 gave after the learned potential's quench.", "known_error": "It was 4% from the measured density (root mean square) in 45 oxide glasses and dense films.", "g_per_cm3": 3.81}, "thermal_conductivity": {"method": "Calculated by the harmonic theory of Allen and Feldman, in r²SCAN+rVV10 without spin, by our plane-wave PAW DFT code. That relaxed each cell's atoms again at its volume, to 0.003 eV/Å, and found its force constants by perturbation theory, at 500 eV and Γ. They were interpolated to 4×4×4 wavevectors, with the long-ranged forces of the Born charges. A mode's diffusivity sums its couplings to the others by the heat flux, and we gave that sum's delta function a Gaussian's standard deviation of 1.3 to 1.4 meV, which is four spacings of the lower half of the modes. The modes have Bose–Einstein statistics, and the structure is frozen at every temperature. Anharmonicity, the long free paths of sound waves, any electrons' heat and a film's interfaces are left out.", "known_error": "It usually reads low, and it failed its check on films. For about 55 bulk oxide glasses at room temperature, it gave a median 0.8 of the measured value, and 0.65 to 1.1 for eight in ten. About a quarter of those were measured as diffusivities, which we multiplied by our own heat capacities. For 19 oxide and nitride films the median was 0.8 too, but that range was 0.5 to 1.6, and it predicted the changes between one laboratory's films no better than assuming none. In–Zn and In–Ga–Zn oxides read 0.45 to 0.75, and no oxide of Hf or Zr could be checked. Other temperatures are nearly unchecked, and the cold values can be much lower still, as Si₃N₄'s was at 100 K.", "numerical_tests": "In tests on three to fourteen oxide cells each, other k-points, a higher cutoff or HSE06 moved the value at 300 K by under 2%. Twice the atoms moved Al₂O₃'s by 2%, and SiO₂'s by −1 ± 8%. VASP's force constants, with our own sum, agreed within 3% in two cells.", "cautions": ["Some of these results are doubtful; see the notes after them."], "at_300_k_w_per_m_k": 0.453, "its_standard_error_over_the_cells": 0.008, "by_cell_at_300_k_w_per_m_k": {"1": 0.483, "2": 0.452, "3": 0.462, "4": 0.455, "5": 0.426, "6": 0.439}, "thermal_diffusivity_at_300_k_mm2_per_s": 0.251, "by_temperature_w_per_m_k": {"100 K": 0.293, "150 K": 0.357, "200 K": 0.399, "250 K": 0.429, "300 K": 0.453, "400 K": 0.487, "500 K": 0.509, "600 K": 0.524}, "notes_on_the_results": {"cautions": ["In cells 3 and 4, some interpolated modes away from Γ are imaginary, and are left out."]}}, "minimum_thermal_conductivity": {"method": "Cahill and Pohl's formula, for comparison, with the speeds of sound from Voigt's averages of VASP's r²SCAN+rVV10 elastic constants. For those a learned potential proposed how the ions follow a strain.", "known_error": "For about 75 oxides and nitrides, the value at 300 K was a median 1.0 times the measured one, and 0.7 to 1.6 for eight in ten. Such cells' Young's moduli average about a fifth under the measured ones, so the speeds are probably a tenth low.", "longitudinal_and_transverse_speeds_km_per_s": [4.24, 2.14], "at_300_k_w_per_m_k": 0.73, "at_high_temperature_w_per_m_k": 0.78}, "thermodynamics": {"method": "Our harmonic sums over the same r²SCAN+rVV10 modes of our DFT code, at constant volume.", "known_error": "They weren't checked against measurements. They leave out anharmonicity, expansion, the glass transition and the configurational entropy.", "heat_capacity_j_per_g_k": {"100 K": 0.225, "150 K": 0.307, "200 K": 0.373, "250 K": 0.428, "300 K": 0.474, "400 K": 0.543, "500 K": 0.591, "600 K": 0.624}, "vibrational_entropy_at_300_k_j_per_k_and_mole_of_atoms": 19.3, "zero_point_energy_mev_per_atom": 92.4}, "vibrations": {"method": "Our sums over the same harmonic r²SCAN+rVV10 modes and Allen–Feldman diffusivities of our DFT code, with the cells pooled. A participation ratio is 1 where all atoms share a mode's energy equally.", "known_error": "They weren't checked against measurements. In four cells of various glasses, VASP's wavenumbers agreed within about 5 cm⁻¹ (root mean square). So small a cell describes the lowest band poorly, and overstates a localised mode's participation ratio.", "columns": ["per cent of the modes", "their mean diffusivity in mm²/s", "per cent of the conductivity at 300 K", "their mean participation ratio at Γ", "per cent of the infrared intensity at Γ, by the Born charges of every cell"], "by_wavenumber_per_cm": {"0 to 100": [13.6, 0.462, 38.2, 0.19, 1.1], "100 to 200": [16.6, 0.289, 28.3, 0.35, 5.2], "200 to 300": [11.1, 0.203, 12.3, 0.31, 2.9], "300 to 400": [9.1, 0.159, 7.0, 0.29, 2.4], "400 to 500": [8.9, 0.178, 6.7, 0.33, 6.5], "500 to 600": [6.4, 0.107, 2.5, 0.23, 3.7], "600 to 700": [4.8, 0.074, 1.0, 0.18, 2.6], "700 to 800": [6.0, 0.089, 1.2, 0.17, 5.2], "800 to 900": [3.2, 0.062, 0.4, 0.12, 5.9], "900 to 1000": [6.1, 0.106, 0.9, 0.13, 18.9], "1000 to 1100": [6.7, 0.149, 1.0, 0.14, 18.4], "1100 to 1200": [3.1, 0.133, 0.3, 0.08, 7.5], "1200 to 1300": [1.1, 0.058, 0.0, 0.04, 4.1], "1300 to 1400": [0.9, 0.053, 0.0, 0.03, 4.7], "1400 to 1500": [2.1, 0.106, 0.1, 0.04, 9.8], "1500 to 1600": [0.3, 0.021, 0.0, 0.02, 0.6], "1900 to 2000": [0.1, 0.016, 0.0, 0.02, 0.3], "2000 to 2100": [0.1, 0.025, 0.0, 0.02, 0.3]}}, "dielectric_response": {"method": "Perturbation theory in r²SCAN+rVV10 by our DFT code, on a shifted 2×2×2 mesh, with the ions' part from the harmonic modes at Γ. One soft mode can dominate that part in a cell, so these are medians over every cell.", "known_error": "These weren't themselves checked against measurements. In 356 oxide cells both constants were a median 2% above those of a method in VASP, whose static constant erred by about 25% against measured oxides. That one was 1.6 to 1.8 times too high for five of nine films with much La or Zr, and only 0.4 to 0.6 of the four highest measured constants, those of Nb₂O₅, SrTa₂O₆, LaLuO₃ and a bismuth borate.", "electronic_dielectric_constant": 2.68, "static_dielectric_constant": 8.55, "mean_born_charges_e": {"B": 2.12, "Ba": 2.64, "O": -1.76, "Si": 3.08}}, "notes_on_the_results": {"caution": ["In these cells, as last relaxed in r²SCAN+rVV10 by our DFT code, boron has only two neighbours within 2 Å at 2 of 64 sites. The learned potential's fast quench often leaves such atoms, which a real glass needn't have. In r²SCAN+rVV10, cells with them typically have a harmonic mode at 1,800 to 2,100 cm⁻¹, which cells without them lack."]}, "run_times": ["r²SCAN+rVV10 relaxation, perturbation theory with a field and Allen–Feldman sums in our DFT code, 6 runs (96 to 103 atoms): 394 to 563 s each on 16 vCPUs (AMD EPYC)."]}